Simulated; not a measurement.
{"formula": "Ca6IrZn2", "space_group": "P2_1/c", "property": "Mössbauer parameters", "of": {"nucleus": "193Ir"}, "method": {"name": "r²SCAN", "program": "dft", "known_error": "These runs use's own PAW data, which differ from the ground state's."}, "notes": ["Spin–orbit coupling is left out, which can move the gradients at and beside Ir. In our tests it moved some heavy elements' by next to nothing, and Bi's in Bi₂Se₃ by over half."], "values": {"sites": {"Ir": {"isomer_shift_mm_per_s": 3.22, "quadrupole_splitting_mm_per_s": 0.91, "Vzz_1e21_V_per_m2": 5.6, "asymmetry": 0.55, "Vzz_axis": "at 44° to its shortest bond (to Ca)"}}}, "structure": {"cell": {"a": 6.732, "b": 8.096, "c": 12.466, "beta": 123.73}, "sites": [["Ca", "4e", 0.1222, 0.0316, 0.2484], ["Ca", "4e", 0.2066, 0.6896, 0.0588], ["Ca", "4e", 0.4028, 0.167, 0.0601], ["Ir", "2a", 0, 0, 0], ["Zn", "4e", 0.3075, 0.116, 0.7416]], "relaxed_in": "r²SCAN", "starting_structure": "a guess, made by putting other elements into a known structure and scaling its cell"}, "ground_state": {"method": "r²SCAN", "program": "dft", "energy_above_hull_meV_per_atom": 71, "magnetic_order": "none"}, "notes_on_the_results": {"notes": ["The parameters are for atoms at rest. Velocities are for the γ ray of 73 keV. The splitting has the sign of eQVzz, for the ground level's tabulated quadrupole moment Q of +751 mb (Stone, IAEA, INDC(NDS)-0833, 2021).", "By Löwdin's projections in the DFT code, Ir's d orbitals hold 8.40 electrons, and dxy + dx²−y² − (dxz + dyz)/2 − dz² is −0.01, with z along the axis of Vzz. These counts move charge from anions to cations, so they compare only between sites with like neighbours, and to about 0.03 electron. A positive imbalance makes Vzz more positive, but uneven p orbitals, which aren't counted, often outweigh it.", "The isomer shift is against Ir metal, from the density at the nucleus by a straight line that is fitted to the measured shifts of 7 sites. So few sites make the known error itself unsure, and five of them are complex ions, which we calculated in salts of our own choice."]}, "run_times": {"this_property": ["r²SCAN single point with electric field gradients (18 atoms, 336 k-points): 53 s on 16 vCPUs (Intel Xeon).", "r²SCAN single point with electric field gradients on a coarser k-mesh as a check (18 atoms, 160 k-points): 2.4 min on 4 vCPUs (Intel Xeon).", "r²SCAN single point (18 atoms, 160 k-points): 23 s on 16 vCPUs (AMD EPYC).", "Together these used 30 vCPU-minutes."]}}